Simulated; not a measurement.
{"series": "Core levels of the products of the adsorption of O2 on amorphous SiO₂", "what_changes": "how the surface is ended", "about": "These values are gathered from the members' own records, and the series may have further members that aren't given here. A pair of members is compared in the methods that have both. The methods disagree on it if two put it in opposite orders, each by more than any stated margin, and it's otherwise too close to tell if one is within that margin. Signs are counted likewise. A percentage is null where the mean size is within the margin. Agreement between methods doesn't show that they're right.", "quantities": [{"quantity": "O 1s binding energy from the clean face's vacuum level, in eV", "methods_and_checks": ["Plane-wave PAW DFT in VASP 6.6.1, as the difference of total energies with and without a core hole, corrected on a surface for the hole's periodic images. Each functional takes the same structure, which r²SCAN+rVV10 in our DFT code relaxed, mostly from a learned potential's proposal. Each element's binding energies are tied to one measured line, so the functionals' agreement on their size shows little, and it's their changes between members that test them. The runs have a frozen core, and on our test molecules r²SCAN's 2p shifts of Al, Si, P and S were on average 6 to 7% larger than all-electron PySCF's, by up to 0.6 eV, and some metals' were off by as large a share or more. A small shift whose initial- and final-state parts nearly cancel can be off by a larger one. A member with unlike atoms of an element gives the sort that its note names. Unless the quantity names an element, that atom can be of another element from one member to the next, as the one that binds comes first. Outside metals each face has its own zero, its vacuum level, so a change of binding energy between faces includes that of their potentials, and spectra wouldn't show it as it stands. Members can differ in their site and coverage, and their own records have the known errors."], "members": [{"member": "amorphous SiO₂ with 4.1 Si–CH₃ per nm²", "note": "1s of O in O2, bonded to O, and to C of the surface; its own record has a doubt; its sort is unchecked against measurements. Its energy was slow to settle, probably as electrons drifted into a level that the hole pulls down, so every functional's value may include some or all of that transfer.", "HSE06": 539.33, "PBEsol": 539.27}, {"member": "amorphous SiO₂ with 2.1 OSiMe₃ and 2.1 OH per nm²", "note": "1s of O in O2, bonded to O, and to C of the surface; its own record has a doubt; its sort is unchecked against measurements. Its energy was slow to settle, probably as electrons drifted into a level that the hole pulls down, so every functional's value may include some or all of that transfer.", "HSE06": 538.63, "PBEsol": 538.56}]}, {"quantity": "shift from the substrate's own line, of a surface atom that the species has changed, in eV", "methods_and_checks": ["Plane-wave PAW DFT in VASP 6.6.1, as the difference of total energies with and without a core hole, corrected on a surface for the hole's periodic images. Each functional takes the same structure, which r²SCAN+rVV10 in our DFT code relaxed, mostly from a learned potential's proposal. Each element's binding energies are tied to one measured line, so the functionals' agreement on their size shows little, and it's their changes between members that test them. The runs have a frozen core, and on our test molecules r²SCAN's 2p shifts of Al, Si, P and S were on average 6 to 7% larger than all-electron PySCF's, by up to 0.6 eV, and some metals' were off by as large a share or more. A small shift whose initial- and final-state parts nearly cancel can be off by a larger one. A member with unlike atoms of an element gives the sort that its note names. Unless the quantity names an element, that atom can be of another element from one member to the next, as the one that binds comes first. Outside metals each face has its own zero, its vacuum level, so a change of binding energy between faces includes that of their potentials, and spectra wouldn't show it as it stands. Members can differ in their site and coverage, and their own records have the known errors."], "members": [{"member": "amorphous SiO₂ with 4.1 Si–CH₃ per nm²", "note": "2p3/2 of surface Si bonded to 3 O, and to O of the species; its sort is unchecked against measurements", "r²SCAN": -0.03, "HSE06": 0.01, "PBEsol": -0.02}, {"member": "amorphous SiO₂ with 2.1 OSiMe₃ and 2.1 OH per nm²", "note": "2p3/2 of surface Si bonded to O and 2 C, and to O of the species; its sort is unchecked against measurements", "r²SCAN": -1.98, "HSE06": -1.98, "PBEsol": -1.84}], "agreement": {"margin": 0.1, "all methods": {"on_each_member's_sign": {"agree": 1, "disagree": 0, "too_close_to_tell": 1}, "on_each_pair's_order": {"agree": 1, "disagree": 0}}, "HSE06 against r²SCAN": {"on_each_member's_sign": {"agree": 1, "disagree": 0, "too_close_to_tell": 1}, "on_each_pair's_order": {"agree": 1, "disagree": 0}, "mean_difference": 0.02, "mean_absolute_difference_as_percent_of_the_mean_size": 2.0, "mean_absolute_difference_in_changes_between_members_as_percent_of_their_mean_size": 2.1}, "PBEsol against r²SCAN": {"on_each_member's_sign": {"agree": 1, "disagree": 0, "too_close_to_tell": 1}, "on_each_pair's_order": {"agree": 1, "disagree": 0}, "mean_difference": 0.075, "mean_absolute_difference_as_percent_of_the_mean_size": 7.5, "mean_absolute_difference_in_changes_between_members_as_percent_of_their_mean_size": 6.7}}}]}